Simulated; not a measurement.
{"what": "The passage of one Zn atom through monolayer 1H-WS₂ with two neighbouring empty S columns.", "series": ["Metals through monolayer 1H-WS₂ with two neighbouring empty S columns (the metal changes)", "Zn through openings in monolayer 1H-WS₂ (the opening changes)"], "method": "Plane-wave PAW DFT in our DFT code, with a smooth cutoff about 360 eV, Gaussian smearing of 0.01 eV, a dipole correction and a search for lower electronic states at each minimum and top. Structures, and every value that names no other method, are from r²SCAN+rVV10 on Γ alone, at its own lattice constant. The values of HSE06+rVV10, rev-vdW-DF2, RPBE are single points at those structures, and not their own minima or saddles. HSE06's rVV10 has our DFT code's own fitted damping. RPBE has no dispersion. Each value under energies includes the change that r²SCAN+rVV10 gave on a Γ-centred 3×3 k-mesh. The periodic cell is neutral, with one guest, and the sheet free-standing, with no substrate, metal film or field. Energies are static, with no zero-point or thermal terms, and with collinear spin and no spin–orbit coupling.", "search": "The learned potential PET-MAD-S 1.6 proposed the structures: it dropped the atom on up to ten spots of each face (or of one, where they're alike) and put it at 16 random places in the sheet, all within 3.0 Å of the defect's middle, and relaxed 14 ways through, of which 3 had their minima relaxed in DFT. The minima and tops given here were then relaxed in r²SCAN+rVV10, with every atom free and the cell fixed, the tops by a climbing elastic band. The atom was also dropped into the widest channel in r²SCAN+rVV10 itself. The path is the lowest over all those hops, which may be joined through copies by symmetry. Hops that looked far lower than the highest weren't climbed. No path was tried on which the atom stays behind in place of one of the sheet's, so a lower route may exist. The landings and the path were chosen on the coarser k-mesh. In choosing the deepest minimum, one more within 0.15 eV of the lowest was also compared on the finer one.", "lab_check": "The barriers are unchecked, as we found no measured one for a metal's passage through a known opening. Against related measurements, mostly on supported sheets or bulk crystals, r²SCAN+rVV10 missed two of our marks. Taking a top under the free atom's energy plus 0.3 eV as passable, it gave 4 of 5 reported outcomes (3 of them inferred with DFT's help), but not the only one that was blocked, Au at bilayer silica. For K on graphene it gave a binding 46% (0.46 eV) stronger, and a height just over 7% lower, than those on graphite, against marks of 25% and 7%. It met our marks on 6 bond lengths in graphene's holes (1.2% off on average; 4 are EXAFS fits of N-doped carbon powders) and on adatoms' sites and magnetism (5 of 6 right, but not Co's site).", "known_errors": "The search can miss a lower path or minimum. A second one, with other random starts and twice the effort, moved 5 of 58 random cases' barriers by over 0.1 eV: one down by 0.4 eV (53%), and four up by 8 to 14%. Another learned potential led DFT to a barrier over 0.1 eV lower in 2 of 27 (by 4 to 5%), and to such a deeper minimum in 1 of 28 (by 7% of its binding). Cells about twice as large moved 10 barriers by 0.05 eV on average (1.5% of their mean, but 45% of the smallest), and their binding energies by up to 7%, though the cases that depend most on the k-mesh weren't among them. In 4 cases VASP, on the same structures, differed by up to 0.02 eV in the barrier (at most 8%) and up to 0.13 eV in the binding energy (29% of that one).", "definitions": "A minimum counts if the guest has pulled none of the sheet's atoms from its place and lies within 3.8 Å of the defect's axis, or else only where no other was found. A landing is the lowest such one that an atom dropped from that side relaxed into, which can lie within the sheet, or at which the proposed paths stopped at over 2.1 Å from the middle on that side, if the way from there has the same top. A barrier is the path's top over that landing, so it leaves out the energy to get away again afterwards. The binding energy is the free atom's and the empty sheet's, less that of the deepest minimum that counts, which needn't lie on the path. A height is over the sheet's middle plane, as that lies about the atom. The solid metal is hcp Zn.", "empty_sheet": {"cell": "W27S50", "unstrained_lattice_constant_A": 3.17, "faces_are_alike": true, "widest_straight_channel_radius_to_the_nuclei_A": 1.65, "cell_moment_muB": {"r²SCAN+rVV10": 0.0, "HSE06+rVV10": 0.0, "rev-vdW-DF2": 0.0, "RPBE": 0.0}, "highest_filled_and_lowest_empty_level_from_the_upper_vacuum_eV": {"r²SCAN+rVV10": [-5.85, -5.03], "HSE06+rVV10": [-6.12, -4.89]}, "about": "This is the lowest form that was found from starts near the plain cut. One whose atoms have hopped to other sites could be lower.", "largest_move_as_the_opening_relaxed_A": 0.28}, "free_atom_moment_muB": {"r²SCAN+rVV10": 0.0, "HSE06+rVV10": 0.0, "rev-vdW-DF2": 0.0, "RPBE": 0.0}, "energies": {"barrier_from_above_eV": {"r²SCAN+rVV10": 1.86, "HSE06+rVV10": 2.04, "rev-vdW-DF2": 2.09, "RPBE": 2.28}, "binding_energy_eV": {"r²SCAN+rVV10": 1.08, "HSE06+rVV10": 1.23, "rev-vdW-DF2": 0.53, "RPBE": -0.04}, "top_over_the_free_atom_eV": {"r²SCAN+rVV10": 0.79, "HSE06+rVV10": 0.81, "rev-vdW-DF2": 1.56, "RPBE": 2.32}, "deepest_minimum_over_the_solid_metal_eV": {"r²SCAN+rVV10": 0.61}, "top_over_the_solid_metal_eV": {"r²SCAN+rVV10": 2.47}, "deepest_minimum_over_an_adatom_on_the_perfect_sheet_eV": {"r²SCAN+rVV10": -0.91, "HSE06+rVV10": -1.03, "rev-vdW-DF2": -0.39, "RPBE": -0.09}, "top_over_an_adatom_on_the_perfect_sheet_eV": {"r²SCAN+rVV10": 0.96, "HSE06+rVV10": 1.01, "rev-vdW-DF2": 1.7, "RPBE": 2.19}}, "agreement": {"barrier_from_above": "The 4 functionals span 0.42 eV (23% of r²SCAN+rVV10's value), and agree on the sign.", "binding_energy": "The 4 functionals span 1.27 eV (118% of r²SCAN+rVV10's value), and differ in sign.", "top_over_the_free_atom": "The 4 functionals span 1.53 eV (194% of r²SCAN+rVV10's value), and agree on the sign."}, "rates": {"about": "log₁₀ of the passages a second of an atom at the upper landing, by Arrhenius's law with an assumed, and not calculated, attempt frequency of 10¹³ per second. It leaves out getting away on the far side, and the atom's leaving by easier ways.", "at_100_C": {"r²SCAN+rVV10": -12.1, "HSE06+rVV10": -14.6, "rev-vdW-DF2": -15.2, "RPBE": -17.8, "spread_in_decades": 5.7}, "at_400_C": {"r²SCAN+rVV10": -0.9, "HSE06+rVV10": -2.3, "rev-vdW-DF2": -2.6, "RPBE": -4.1, "spread_in_decades": 3.1}}, "landing_from_above": {"height_A": 1.78, "nearest_neighbours_A": {"S": [2.54], "W": [2.55, 2.61, 2.67]}, "guest_hirshfeld_moment_muB": 0.0, "guest_bader_charge_e": 0.32, "largest_move_of_a_sheet_atom_A": 0.44, "cell_moment_muB": {"r²SCAN+rVV10": 0.0, "HSE06+rVV10": 0.0, "rev-vdW-DF2": 0.0, "RPBE": 0.0}, "highest_filled_and_lowest_empty_level_from_the_upper_vacuum_eV": {"r²SCAN+rVV10": [-5.53, -4.76], "HSE06+rVV10": [-5.83, -4.62]}}, "top_of_the_path": {"height_A": 0.0, "nearest_neighbours_A": {"W": [2.33, 2.46, 2.5]}, "guest_hirshfeld_moment_muB": 0.0, "guest_bader_charge_e": 0.21, "sheet_bonds_opened": ["S–W from 2.51 to 4.55 Å", "S–W from 2.51 to 4.55 Å"], "sheet_bonds_made": ["S–W from 3.65 to 2.40 Å", "S–W from 3.65 to 2.40 Å"], "largest_move_of_a_sheet_atom_A": 1.64, "cell_moment_muB": {"r²SCAN+rVV10": 0.0, "HSE06+rVV10": 0.0, "rev-vdW-DF2": 0.0, "RPBE": 0.0}, "highest_filled_and_lowest_empty_level_from_the_upper_vacuum_eV": {"r²SCAN+rVV10": [-5.66, -4.9], "HSE06+rVV10": [-5.91, -4.76]}, "energy_of_bending_the_sheet_alone_eV": 1.96}, "path": {"about": "From above to below, in r²SCAN+rVV10, without the finer mesh. Energies count from the landing from above, and the images' include the smearing's entropy.", "steps": [{"minimum_eV": 0.0, "height_A": 1.78, "nearest_neighbours_A": {"S": [2.54], "W": [2.55, 2.61, 2.67]}}, {"hop": "climbed", "top_eV": 1.87, "images_height_A": [1.78, 3.38, 2.05, 1.79, 1.95, 3.65, 4.3, 3.24, 1.47], "images_eV": [0.0, 0.9, 0.22, 0.86, 1.5, 1.77, 1.87, 1.64, 0.58], "images_cell_moment_muB": [0, 0, 0, 0, 0, 0, 0, 0, 0], "its_dips_relaxed": [{"minimum_eV": 0.0, "height_A": 1.78, "nearest_neighbours_A": {"S": [2.54], "W": [2.55, 2.61, 2.67]}}]}, {"minimum_eV": 0.58, "height_A": 1.47, "nearest_neighbours_A": {"S": [2.27], "W": [2.44, 2.81, 2.82]}}, {"hop": "climbed", "top_eV": 1.88, "images_height_A": [1.47, 0.85, 0.0, -0.55, -1.15, -1.47], "images_eV": [0.58, 1.07, 1.91, 1.48, 0.75, 0.58], "images_cell_moment_muB": [0, 0, 0, 0, 0, 0]}, {"minimum_eV": 0.58, "height_A": -1.47, "nearest_neighbours_A": {"S": [2.27], "W": [2.44, 2.81, 2.82]}}, {"hop": "a copy of another by symmetry", "top_eV": 1.87, "images_height_A": [-1.47, -3.24, -4.3, -3.65, -1.95, -1.79, -2.05, -3.38, -1.78], "images_eV": [0.58, 1.64, 1.87, 1.77, 1.5, 0.86, 0.22, 0.9, 0.0], "images_cell_moment_muB": [0, 0, 0, 0, 0, 0, 0, 0, 0], "its_dips_relaxed": [{"minimum_eV": 0.0, "height_A": -1.78, "nearest_neighbours_A": {"S": [2.54], "W": [2.55, 2.61, 2.67]}}]}, {"minimum_eV": 0.0, "height_A": -1.78, "nearest_neighbours_A": {"S": [2.54], "W": [2.55, 2.61, 2.67]}}], "crosses_this_far_from_the_axis_A": 2.8}, "structures": {"about": "Cartesian positions in Å, from r²SCAN+rVV10, of the guest and of 24 of the sheet's atoms about its way.", "cell": [[14.265, 8.236, 0.0], [-14.265, 8.236, 0.0], [0.0, 0.0, 17.0]], "empty": ["W 3.91 -3.17 0.00", "W 2.15 -0.56 0.00", "S 3.81 -1.35 1.55", "S 3.81 -1.35 -1.55", "W 5.47 -0.45 0.00", "W -0.69 -0.40 0.00", "W -2.21 2.18 0.00", "S -2.34 4.01 1.55", "S -2.34 4.01 -1.55", "W 0.59 2.14 0.00", "S 2.17 1.25 1.56", "S 2.17 1.25 -1.56", "W -0.79 4.97 0.00", "S 0.74 3.97 1.55", "S 0.74 3.97 -1.55", "W 3.87 2.24 0.00", "S 5.49 1.37 1.55", "S 5.49 1.37 -1.55", "W 2.35 4.97 0.00", "S 3.93 4.07 1.55", "S 3.93 4.07 -1.55", "W 0.79 -3.00 0.00", "S -2.14 -1.23 1.59", "S -2.14 -1.23 -1.59"], "landing_from_above": ["Zn -0.87 0.87 1.78", "W 3.90 -3.17 0.01", "W 2.17 -0.53 0.06", "S 3.84 -1.37 1.59", "S 3.80 -1.32 -1.52", "W 5.48 -0.45 0.02", "W -0.47 -0.76 -0.15", "W -2.24 2.35 0.02", "S -2.38 4.12 1.59", "S -2.34 4.10 -1.56", "W 0.57 2.26 0.10", "S 2.24 1.31 1.62", "S 2.12 1.26 -1.48", "W -0.80 5.02 0.03", "S 0.75 4.08 1.62", "S 0.73 4.00 -1.51", "W 3.88 2.25 0.03", "S 5.50 1.38 1.57", "S 5.47 1.36 -1.54", "W 2.35 5.00 0.02", "S 3.95 4.09 1.57", "S 3.92 4.07 -1.54", "W 0.76 -3.10 -0.04", "S -2.12 -1.33 1.53", "S -2.19 -1.34 -1.63"], "top_of_the_path": ["Zn 2.35 1.54 0.00", "W 3.94 -3.18 0.00", "W 2.03 -0.94 0.00", "S 3.79 -1.31 1.57", "S 3.79 -1.31 -1.57", "W 5.48 -0.35 0.00", "W -0.53 -0.79 0.00", "W -2.38 2.51 0.00", "S -2.40 4.23 1.61", "S -2.40 4.23 -1.61", "W -0.01 2.25 0.00", "S 0.72 0.49 1.60", "S 0.72 0.49 -1.60", "W -0.81 5.06 0.00", "S 0.72 3.94 1.54", "S 0.72 3.94 -1.54", "W 4.44 2.56 0.00", "S 5.70 1.42 1.62", "S 5.70 1.42 -1.62", "W 2.45 4.91 0.00", "S 4.08 4.23 1.62", "S 4.08 4.23 -1.62", "W 0.84 -3.25 0.00", "S -2.21 -1.33 1.59", "S -2.21 -1.33 -1.59"]}, "run_times": ["relaxation with r²SCAN+rVV10 in our DFT code (3 atoms): 5 s on 8 vCPUs (AMD EPYC).", "starting structures, relaxed by the learned potential PET-MAD-S 1.6 (77 atoms): 58 s on 4 vCPUs (AMD EPYC).", "r²SCAN+rVV10 relaxations in our DFT code, with searches for lower electronic states, 29 runs (77 to 78 atoms): 67 to 312 s each on 16 vCPUs (AMD EPYC, Intel Xeon).", "a search for resting places and paths, by the learned potential PET-MAD-S 1.6 (78 atoms): 1,266 s on 8 vCPUs (AMD EPYC).", "r²SCAN+rVV10 climbing elastic band in our DFT code, with a search for lower electronic states at its top, 10 runs (78 atoms): 347 to 687 s each on 16 vCPUs (AMD EPYC, Intel Xeon).", "single points in our DFT code, with searches for lower electronic states, by r²SCAN+rVV10, rev-vdW-DF2, RPBE, 5 runs (1 to 78 atoms): 23 to 678 s each on 16 vCPUs (AMD EPYC, AMD EPYC 9755).", "HSE06+rVV10 single point in our DFT code, started from r²SCAN+rVV10's, with searches for lower electronic states, 2 runs (78 atoms): 35 to 75 s each on one H100.", "single points in our DFT code, with searches for lower electronic states, by r²SCAN+rVV10 (77 atoms): 245 s on 16 vCPUs (Intel Xeon).", "HSE06+rVV10 single point in our DFT code, started from r²SCAN+rVV10's, with searches for lower electronic states, 2 runs (1 to 77 atoms): 18 to 44 s each on one H200.", "r²SCAN+rVV10 relaxation of the solid metal in our DFT code (2 atoms): 17 s on 8 vCPUs (AMD EPYC)."]}